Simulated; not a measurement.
{"formula": "BiVO4", "space_group": "I4_1/a", "property": "orbital make-up of the electronic states", "method": {"name": "r²SCAN, with Löwdin's projections of the states", "program": "our DFT code", "known_error": "In our tests on 61 crystals, our DFT code and VASP agreed within 0.05 eV on a centre and 1 point on a share nine times in ten, but another choice of orbitals often changes a share by 10 to 60% of itself, and typically moves a centre by 0.1 eV, or by 0.3 for an early metal's d and 0.7 for a metal's p."}, "notes": ["Our DFT code projects the states on free atoms' orbitals, made orthogonal by Löwdin's method, and our own script averages over energy, so counts and shares are approximate.", "A shell's centre is the mean energy of the middle 80% of its filled states, over all its element's atoms, and its marks are the means around their 10% and 90% points. Its count includes its share of the bonds, so a formally empty shell has one too.", "What a shell has below the lowest energy that is counted, as in the 2s bands of N, O and F, is left out, so its count can be short.", "Energies are from the valence-band top, and states are counted down to −12 eV, or −17 for Bi 6s. A shell may have gaps between its marks, so its centre is a mean and needn't be a level. Weight in a distant band can pull a mark far out, and the centre too.", "The shares of the highest filled and the lowest empty state are means over any states that are degenerate with them. Those within 0.3 eV can differ, since a flatter band nearby can outweigh that state.", "The rest of the states lies in shells that aren't named, such as most elements' outer s, or in no orbital, as between the atoms. Most metals' empty p shells aren't projected on, so their neighbours' counts and shares take in part of that weight.", "These states are calculated without spin–orbit coupling, which would split Bi 6p.", "The remaining notes are on the crystal's structure and ground state.", "With spin–orbit coupling a gap in r²SCAN is usually too narrow, so it needn't be nearer the real one than the gap without."], "values": {"filled_shells": {"Bi 6s": {"electrons_per_atom": 1.8, "centre_eV": -8.07, "lower_mark_eV": -9.7, "upper_mark_eV": -0.9}, "Bi 6p": {"electrons_per_atom": 1.1, "centre_eV": -4.29, "lower_mark_eV": -5.2, "upper_mark_eV": -2.1}, "V 3d": {"electrons_per_atom": 2.9, "centre_eV": -3.61, "lower_mark_eV": -5.0, "upper_mark_eV": -1.9}, "O 2p": {"electrons_per_atom": 4.8, "centre_eV": -2.72, "lower_mark_eV": -4.8, "upper_mark_eV": -0.9}}, "shares_within_0.3_eV_of_the_valence_band_top_percent": {"O 2p": 77, "Bi 6s": 17, "V 3d": 3, "Bi 6p": 1, "the rest": 2}, "shares_within_0.3_eV_of_the_conduction_band_bottom_percent": {"V 3d": 68, "Bi 6p": 15, "O 2p": 13, "the rest": 3}, "shares_of_the_highest_filled_state_percent": {"O 2p": 79, "Bi 6s": 18, "V 3d": 1, "the rest": 1}, "shares_of_the_lowest_empty_state_percent": {"V 3d": 71, "Bi 6p": 18, "O 2p": 9, "the rest": 2}}, "structure": {"origin_choice": 2, "cell": {"a": 5.121, "c": 11.621}, "sites": [["Bi", "4a", 0, 0.25, 0.125], ["V", "4b", 0, 0.25, 0.625], ["O", "16f", 0.1391, 0.0011, 0.7037]], "relaxed_in": "r²SCAN", "starting_structure": "a calculated one from the Materials Project"}, "ground_state": {"method": "r²SCAN", "program": "our DFT code", "energy_above_hull_meV_per_atom": 0, "magnetic_order": "none"}, "notes_on_the_results": {"notes": ["The remaining notes are on the crystal's structure and ground state.", "The crystal's relaxation began in space group C2/c with 12 atoms in the primitive cell, and ended within 0.03 Å of the higher symmetry of space group I4_1/a.", "Without spin–orbit coupling, a wide gap in r²SCAN of an oxide of Bi is typically within about 10% of the measured edge of absorption."]}, "run_times": {"this_property": ["Our DFT code, r²SCAN single point with density of states (12 atoms, 6×6×6 k-mesh, 12×12×12 k-mesh for the density of states): 8 s on 16 vCPUs (AMD EPYC)."]}}